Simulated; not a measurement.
{"formula": "CaAl12O19", "space_group": "P6_3mc", "property": "infrared spectrum", "method": {"name": "r²SCAN, from the harmonic vibrations at Γ and the Born charges", "program": "dft", "known_error": "In our tests of r²SCAN on 200 measured infrared and Raman lines of 41 crystals, half of the frequencies were within 1.6% and nine in ten within 7%, soft ones worst, but no intensity was compared with a measurement."}, "notes": ["By symmetry, the optical modes are 32E2, seen in Raman spectra alone; 24A1 + 31E1, seen in both Raman and infrared spectra; and 7A2 + 25B1 + 7B2, seen in neither.", "Only a few kinds of bond are examined in naming a mode's motion, so it may also stretch others.", "The lines are at their harmonic, transverse frequencies. Stability away from Γ wasn't calculated. Intensities are areas, averaged over directions and for a mole of the formula as it's written. A relative one has the largest as 100, and is null where symmetry forbids the line. Brackets give the direction of the field that is absorbed. Only the main shares of the kinetic energy are given.", "The remaining notes are on the crystal's structure and ground state.", "The gap in r²SCAN is typically 20 to 30% too narrow, by our tests."], "structure": {"cell": {"a": 5.557, "c": 21.905}, "sites": [["Ca", "2b", "1/3", "2/3", 0.0007], ["Al", "2a", 0, 0, 0.0143], ["Al", "2a", 0, 0, 0.2553], ["Al", "2b", "1/3", "2/3", 0.2832], ["Al", "2b", "1/3", "2/3", 0.4466], ["Al", "2b", "1/3", "2/3", 0.5644], ["Al", "2b", "1/3", "2/3", 0.7271], ["Al", "6c", 0.1677, 0.8323, 0.8645], ["Al", "6c", 0.1693, 0.8307, 0.1463], ["O", "2a", 0, 0, 0.1048], ["O", "2a", 0, 0, 0.4027], ["O", "2b", "1/3", "2/3", 0.2005], ["O", "2b", "1/3", "2/3", 0.8097], ["O", "6c", 0.1547, 0.8453, 0.7026], ["O", "6c", 0.1556, 0.8444, 0.3067], ["O", "6c", 0.1811, 0.8189, 0.5059], ["O", "6c", 0.4965, 0.5035, 0.9047], ["O", "6c", 0.497, 0.503, 0.1064]], "relaxed_in": "r²SCAN", "starting_structure": "a calculated one from the Alexandria database"}, "values": {"infrared_active_lines": 55, "strongest_line_cm-1": 629, "its_intensity_km_per_mol": 3353, "total_intensity_km_per_mol": 25101, "highest_polar_longitudinal_frequency_cm-1": 923, "lines": [{"frequency_cm-1": 68, "symmetry": "E2", "relative_intensity": null, "raman_active": true, "kinetic_energy": "Al 43%, O 42%"}, {"frequency_cm-1": 79, "symmetry": "E2", "relative_intensity": null, "raman_active": true, "kinetic_energy": "Ca 62%, Al 22%, O 16%"}, {"frequency_cm-1": 83, "symmetry": "B1", "relative_intensity": null, "raman_active": false, "kinetic_energy": "Al 46%, Ca 31%, O 23%"}, {"frequency_cm-1": 84, "symmetry": "E1 (⊥ c)", "relative_intensity": 18, "raman_active": true, "kinetic_energy": "Ca 88%"}, {"frequency_cm-1": 102, "symmetry": "E2", "relative_intensity": null, "raman_active": true, "kinetic_energy": "O 45%, Al 38%, Ca 18%"}, {"frequency_cm-1": 114, "symmetry": "A1 (∥ c)", "relative_intensity": 1, "raman_active": true, "kinetic_energy": "Ca 73%, Al 23%"}, {"frequency_cm-1": 134, "symmetry": "E1 (⊥ c)", "relative_intensity": 0, "raman_active": true, "kinetic_energy": "O 50%, Al 49%"}, {"frequency_cm-1": 142, "symmetry": "A2", "relative_intensity": null, "raman_active": false, "kinetic_energy": "O 90%"}, {"frequency_cm-1": 144, "symmetry": "B2", "relative_intensity": null, "raman_active": false, "kinetic_energy": "O 90%"}, {"frequency_cm-1": 151, "symmetry": "B1", "relative_intensity": null, "raman_active": false, "kinetic_energy": "Ca 56%, O 23%, Al 20%"}, {"frequency_cm-1": 168, "symmetry": "B1", "relative_intensity": null, "raman_active": false, "kinetic_energy": "Al 58%, O 41%"}, {"frequency_cm-1": 184, "symmetry": "A1 (∥ c)", "relative_intensity": 33, "raman_active": true, "kinetic_energy": "Al 62%, O 21%, Ca 17%"}, {"frequency_cm-1": 185, "symmetry": "E1 (⊥ c)", "relative_intensity": 0, "raman_active": true, "kinetic_energy": "O 56%, Al 44%"}, {"frequency_cm-1": 207, "symmetry": "E2", "relative_intensity": null, "raman_active": true, "kinetic_energy": "O 75%, Al 24%"}, {"frequency_cm-1": 223, "symmetry": "E2", "relative_intensity": null, "raman_active": true, "kinetic_energy": "O 51%, Al 49%"}, {"frequency_cm-1": 234, "symmetry": "E1 (⊥ c)", "relative_intensity": 0, "raman_active": true, "kinetic_energy": "O 69%, Al 30%"}, {"frequency_cm-1": 238, "symmetry": "B2", "relative_intensity": null, "raman_active": false, "kinetic_energy": "Al 72%, O 28%"}, {"frequency_cm-1": 242, "symmetry": "A2", "relative_intensity": null, "raman_active": false, "kinetic_energy": "Al 74%, O 26%"}, {"frequency_cm-1": 255, "symmetry": "A2", "relative_intensity": null, "raman_active": false, "kinetic_energy": "Al 63%, O 37%"}, {"frequency_cm-1": 257, "symmetry": "B2", "relative_intensity": null, "raman_active": false, "kinetic_energy": "Al 66%, O 34%"}, {"frequency_cm-1": 259, "symmetry": "B1", "relative_intensity": null, "raman_active": false, "kinetic_energy": "Al 77%, O 16%"}, {"frequency_cm-1": 273, "symmetry": "E2", "relative_intensity": null, "raman_active": true, "kinetic_energy": "Al 63%, O 36%"}, {"frequency_cm-1": 276, "symmetry": "E1 (⊥ c)", "relative_intensity": 0, "raman_active": true, "kinetic_energy": "O 57%, Al 43%"}, {"frequency_cm-1": 279, "symmetry": "A1 (∥ c)", "relative_intensity": 1, "raman_active": true, "kinetic_energy": "Al 58%, O 42%"}, {"frequency_cm-1": 284, "symmetry": "E2", "relative_intensity": null, "raman_active": true, "kinetic_energy": "O 53%, Al 47%"}, {"frequency_cm-1": 288, "symmetry": "E1 (⊥ c)", "relative_intensity": 9, "raman_active": true, "kinetic_energy": "Al 70%, O 30%"}, {"frequency_cm-1": 319, "symmetry": "B1", "relative_intensity": null, "raman_active": false, "kinetic_energy": "Al 69%, O 31%"}, {"frequency_cm-1": 319, "symmetry": "E2", "relative_intensity": null, "raman_active": true, "kinetic_energy": "Al 65%, O 35%"}, {"frequency_cm-1": 322, "symmetry": "A1 (∥ c)", "relative_intensity": 2, "raman_active": true, "kinetic_energy": "Al 64%, O 35%"}, {"frequency_cm-1": 322, "symmetry": "E1 (⊥ c)", "relative_intensity": 0, "raman_active": true, "kinetic_energy": "Al 78%, O 22%"}, {"frequency_cm-1": 325, "symmetry": "E2", "relative_intensity": null, "raman_active": true, "kinetic_energy": "Al 67%, O 33%"}, {"frequency_cm-1": 326, "symmetry": "A1 (∥ c)", "relative_intensity": 0, "raman_active": true, "kinetic_energy": "Al 59%, O 41%"}, {"frequency_cm-1": 330, "symmetry": "E1 (⊥ c)", "relative_intensity": 16, "raman_active": true, "kinetic_energy": "Al 51%, O 49%"}, {"frequency_cm-1": 332, "symmetry": "A2", "relative_intensity": null, "raman_active": false, "kinetic_energy": "O 95%"}, {"frequency_cm-1": 332, "symmetry": "B2", "relative_intensity": null, "raman_active": false, "kinetic_energy": "O 95%"}, {"frequency_cm-1": 335, "symmetry": "E1 (⊥ c)", "relative_intensity": 0, "raman_active": true, "kinetic_energy": "O 57%, Al 43%"}, {"frequency_cm-1": 338, "symmetry": "E2", "relative_intensity": null, "raman_active": true, "kinetic_energy": "Al 51%, O 49%"}, {"frequency_cm-1": 344, "symmetry": "E1 (⊥ c)", "relative_intensity": 1, "raman_active": true, "kinetic_energy": "Al 64%, O 36%"}, {"frequency_cm-1": 348, "symmetry": "E2", "relative_intensity": null, "raman_active": true, "kinetic_energy": "O 74%, Al 26%"}, {"frequency_cm-1": 349, "symmetry": "E1 (⊥ c)", "relative_intensity": 0, "raman_active": true, "kinetic_energy": "O 73%, Al 27%"}, {"frequency_cm-1": 349, "symmetry": "B1", "relative_intensity": null, "raman_active": false, "kinetic_energy": "Al 67%, O 33%"}, {"frequency_cm-1": 349, "symmetry": "A1 (∥ c)", "relative_intensity": 13, "raman_active": true, "kinetic_energy": "Al 69%, O 31%"}, {"frequency_cm-1": 357, "symmetry": "E2", "relative_intensity": null, "raman_active": true, "kinetic_energy": "Al 55%, O 45%"}, {"frequency_cm-1": 374, "symmetry": "E1 (⊥ c)", "relative_intensity": 35, "raman_active": true, "kinetic_energy": "O 73%, Al 27%"}, {"frequency_cm-1": 379, "symmetry": "E2", "relative_intensity": null, "raman_active": true, "kinetic_energy": "O 75%, Al 25%"}, {"frequency_cm-1": 389, "symmetry": "B1", "relative_intensity": null, "raman_active": false, "kinetic_energy": "Al 54%, O 45%"}, {"frequency_cm-1": 391, "symmetry": "E1 (⊥ c)", "relative_intensity": 48, "raman_active": true, "kinetic_energy": "Al 61%, O 39%"}, {"frequency_cm-1": 394, "symmetry": "A2", "relative_intensity": null, "raman_active": false, "kinetic_energy": "O 99%"}, {"frequency_cm-1": 394, "symmetry": "B2", "relative_intensity": null, "raman_active": false, "kinetic_energy": "O 99%"}, {"frequency_cm-1": 395, "symmetry": "E2", "relative_intensity": null, "raman_active": true, "kinetic_energy": "Al 54%, O 46%"}, {"frequency_cm-1": 435, "symmetry": "E2", "relative_intensity": null, "raman_active": true, "kinetic_energy": "Al 64%, O 36%"}, {"frequency_cm-1": 437, "symmetry": "A1 (∥ c)", "relative_intensity": 46, "raman_active": true, "kinetic_energy": "O 59%, Al 41%"}, {"frequency_cm-1": 440, "symmetry": "E1 (⊥ c)", "relative_intensity": 0, "raman_active": true, "kinetic_energy": "O 83%, Al 17%"}, {"frequency_cm-1": 442, "symmetry": "E2", "relative_intensity": null, "raman_active": true, "kinetic_energy": "O 84%, Al 15%"}, {"frequency_cm-1": 442, "symmetry": "B1", "relative_intensity": null, "raman_active": false, "kinetic_energy": "O 60%, Al 40%"}, {"frequency_cm-1": 447, "symmetry": "B1", "relative_intensity": null, "raman_active": false, "kinetic_energy": "O 79%, Al 21%"}, {"frequency_cm-1": 452, "symmetry": "A1 (∥ c)", "relative_intensity": 51, "raman_active": true, "kinetic_energy": "O 58%, Al 42%"}, {"frequency_cm-1": 456, "symmetry": "E1 (⊥ c)", "relative_intensity": 8, "raman_active": true, "kinetic_energy": "O 67%, Al 30%"}, {"frequency_cm-1": 456, "symmetry": "E2", "relative_intensity": null, "raman_active": true, "kinetic_energy": "O 69%, Al 28%"}, {"frequency_cm-1": 461, "symmetry": "E1 (⊥ c)", "relative_intensity": 0, "raman_active": true, "kinetic_energy": "O 63%, Al 37%"}, {"frequency_cm-1": 467, "symmetry": "E1 (⊥ c)", "relative_intensity": 30, "raman_active": true, "kinetic_energy": "O 55%, Al 45%"}, {"frequency_cm-1": 476, "symmetry": "A1 (∥ c)", "relative_intensity": 36, "raman_active": true, "kinetic_energy": "O 85%, Al 15%"}, {"frequency_cm-1": 490, "symmetry": "E2", "relative_intensity": null, "raman_active": true, "kinetic_energy": "O 66%, Al 34%"}, {"frequency_cm-1": 499, "symmetry": "B1", "relative_intensity": null, "raman_active": false, "kinetic_energy": "O 67%, Al 32%"}, {"frequency_cm-1": 507, "symmetry": "A1 (∥ c)", "relative_intensity": 5, "raman_active": true, "kinetic_energy": "O 52%, Al 47%"}, {"frequency_cm-1": 516, "symmetry": "E2", "relative_intensity": null, "raman_active": true, "kinetic_energy": "O 74%, Al 26%", "motion": "stretches Al–O"}, {"frequency_cm-1": 525, "symmetry": "E1 (⊥ c)", "relative_intensity": 0, "raman_active": true, "kinetic_energy": "O 71%, Al 29%"}, {"frequency_cm-1": 530, "symmetry": "E2", "relative_intensity": null, "raman_active": true, "kinetic_energy": "O 55%, Al 45%"}, {"frequency_cm-1": 531, "symmetry": "E1 (⊥ c)", "relative_intensity": 17, "raman_active": true, "kinetic_energy": "O 50%, Al 50%", "motion": "stretches Al–O"}, {"frequency_cm-1": 539, "symmetry": "A1 (∥ c)", "relative_intensity": 0, "raman_active": true, "kinetic_energy": "Al 59%, O 41%"}, {"frequency_cm-1": 550, "symmetry": "B1", "relative_intensity": null, "raman_active": false, "kinetic_energy": "O 51%, Al 49%"}, {"frequency_cm-1": 555, "symmetry": "E1 (⊥ c)", "relative_intensity": 5, "raman_active": true, "kinetic_energy": "O 73%, Al 27%"}, {"frequency_cm-1": 556, "symmetry": "E2", "relative_intensity": null, "raman_active": true, "kinetic_energy": "O 71%, Al 29%"}, {"frequency_cm-1": 568, "symmetry": "B1", "relative_intensity": null, "raman_active": false, "kinetic_energy": "O 51%, Al 48%", "motion": "stretches Al–O"}, {"frequency_cm-1": 575, "symmetry": "B1", "relative_intensity": null, "raman_active": false, "kinetic_energy": "Al 52%, O 48%", "motion": "stretches Al–O"}, {"frequency_cm-1": 576, "symmetry": "A1 (∥ c)", "relative_intensity": 3, "raman_active": true, "kinetic_energy": "Al 53%, O 47%", "motion": "stretches Al–O"}, {"frequency_cm-1": 583, "symmetry": "E1 (⊥ c)", "relative_intensity": 79, "raman_active": true, "kinetic_energy": "O 65%, Al 35%", "motion": "stretches Al–O"}, {"frequency_cm-1": 584, "symmetry": "E2", "relative_intensity": null, "raman_active": true, "kinetic_energy": "O 64%, Al 36%", "motion": "stretches Al–O"}, {"frequency_cm-1": 586, "symmetry": "A1 (∥ c)", "relative_intensity": 13, "raman_active": true, "kinetic_energy": "O 71%, Al 28%", "motion": "stretches Al–O"}, {"frequency_cm-1": 610, "symmetry": "E2", "relative_intensity": null, "raman_active": true, "kinetic_energy": "Al 52%, O 48%"}, {"frequency_cm-1": 612, "symmetry": "E1 (⊥ c)", "relative_intensity": 0, "raman_active": true, "kinetic_energy": "Al 53%, O 47%"}, {"frequency_cm-1": 621, "symmetry": "E1 (⊥ c)", "relative_intensity": 2, "raman_active": true, "kinetic_energy": "O 64%, Al 36%"}, {"frequency_cm-1": 625, "symmetry": "E2", "relative_intensity": null, "raman_active": true, "kinetic_energy": "O 60%, Al 40%"}, {"frequency_cm-1": 629, "symmetry": "E2", "relative_intensity": null, "raman_active": true, "kinetic_energy": "O 66%, Al 34%", "motion": "stretches Al–O"}, {"frequency_cm-1": 629, "symmetry": "E1 (⊥ c)", "relative_intensity": 100, "raman_active": true, "kinetic_energy": "O 67%, Al 33%", "motion": "stretches Al–O"}, {"frequency_cm-1": 630, "symmetry": "B2", "relative_intensity": null, "raman_active": false, "kinetic_energy": "O 77%, Al 23%", "motion": "stretches Al–O"}, {"frequency_cm-1": 630, "symmetry": "A2", "relative_intensity": null, "raman_active": false, "kinetic_energy": "O 77%, Al 23%", "motion": "stretches Al–O"}, {"frequency_cm-1": 639, "symmetry": "B1", "relative_intensity": null, "raman_active": false, "kinetic_energy": "O 91%"}, {"frequency_cm-1": 640, "symmetry": "A2", "relative_intensity": null, "raman_active": false, "kinetic_energy": "O 76%, Al 24%", "motion": "stretches Al–O"}, {"frequency_cm-1": 640, "symmetry": "B2", "relative_intensity": null, "raman_active": false, "kinetic_energy": "O 76%, Al 24%", "motion": "stretches Al–O"}, {"frequency_cm-1": 648, "symmetry": "A1 (∥ c)", "relative_intensity": 0, "raman_active": true, "kinetic_energy": "O 86%"}, {"frequency_cm-1": 664, "symmetry": "B1", "relative_intensity": null, "raman_active": false, "kinetic_energy": "O 60%, Al 38%", "motion": "stretches Al–O"}, {"frequency_cm-1": 669, "symmetry": "A1 (∥ c)", "relative_intensity": 0, "raman_active": true, "kinetic_energy": "Al 71%, O 29%", "motion": "stretches Al–O"}, {"frequency_cm-1": 675, "symmetry": "B1", "relative_intensity": null, "raman_active": false, "kinetic_energy": "Al 54%, O 45%", "motion": "stretches Al–O"}, {"frequency_cm-1": 681, "symmetry": "E1 (⊥ c)", "relative_intensity": 10, "raman_active": true, "kinetic_energy": "O 74%, Al 26%", "motion": "stretches Al–O"}, {"frequency_cm-1": 681, "symmetry": "E2", "relative_intensity": null, "raman_active": true, "kinetic_energy": "O 75%, Al 25%", "motion": "stretches Al–O"}, {"frequency_cm-1": 683, "symmetry": "A1 (∥ c)", "relative_intensity": 0, "raman_active": true, "kinetic_energy": "O 61%, Al 39%", "motion": "stretches Al–O"}, {"frequency_cm-1": 690, "symmetry": "E1 (⊥ c)", "relative_intensity": 3, "raman_active": true, "kinetic_energy": "O 75%, Al 25%", "motion": "stretches Al–O"}, {"frequency_cm-1": 690, "symmetry": "E2", "relative_intensity": null, "raman_active": true, "kinetic_energy": "O 74%, Al 26%", "motion": "stretches Al–O"}, {"frequency_cm-1": 691, "symmetry": "B1", "relative_intensity": null, "raman_active": false, "kinetic_energy": "Al 51%, O 49%", "motion": "stretches Al–O"}, {"frequency_cm-1": 696, "symmetry": "E2", "relative_intensity": null, "raman_active": true, "kinetic_energy": "O 78%, Al 22%", "motion": "stretches Al–O"}, {"frequency_cm-1": 697, "symmetry": "E1 (⊥ c)", "relative_intensity": 37, "raman_active": true, "kinetic_energy": "O 77%, Al 22%", "motion": "stretches Al–O"}, {"frequency_cm-1": 705, "symmetry": "B1", "relative_intensity": null, "raman_active": false, "kinetic_energy": "Al 82%, O 18%"}, {"frequency_cm-1": 706, "symmetry": "E2", "relative_intensity": null, "raman_active": true, "kinetic_energy": "O 77%, Al 23%", "motion": "stretches Al–O"}, {"frequency_cm-1": 706, "symmetry": "E1 (⊥ c)", "relative_intensity": 27, "raman_active": true, "kinetic_energy": "O 76%, Al 24%", "motion": "stretches Al–O"}, {"frequency_cm-1": 708, "symmetry": "A1 (∥ c)", "relative_intensity": 1, "raman_active": true, "kinetic_energy": "Al 88%", "motion": "stretches Al–O"}, {"frequency_cm-1": 737, "symmetry": "E2", "relative_intensity": null, "raman_active": true, "kinetic_energy": "O 84%, Al 16%", "motion": "stretches Al–O"}, {"frequency_cm-1": 740, "symmetry": "E1 (⊥ c)", "relative_intensity": 11, "raman_active": true, "kinetic_energy": "O 80%, Al 20%", "motion": "stretches Al–O"}, {"frequency_cm-1": 742, "symmetry": "E1 (⊥ c)", "relative_intensity": 2, "raman_active": true, "kinetic_energy": "O 86%", "motion": "stretches Al–O"}, {"frequency_cm-1": 746, "symmetry": "E2", "relative_intensity": null, "raman_active": true, "kinetic_energy": "O 82%, Al 18%", "motion": "stretches Al–O"}, {"frequency_cm-1": 755, "symmetry": "A1 (∥ c)", "relative_intensity": 38, "raman_active": true, "kinetic_energy": "O 68%, Al 31%", "motion": "stretches Al–O"}, {"frequency_cm-1": 765, "symmetry": "A1 (∥ c)", "relative_intensity": 0, "raman_active": true, "kinetic_energy": "O 85%", "motion": "stretches Al–O"}, {"frequency_cm-1": 765, "symmetry": "B1", "relative_intensity": null, "raman_active": false, "kinetic_energy": "O 86%", "motion": "stretches Al–O"}, {"frequency_cm-1": 776, "symmetry": "E2", "relative_intensity": null, "raman_active": true, "kinetic_energy": "O 62%, Al 38%", "motion": "stretches Al–O"}, {"frequency_cm-1": 777, "symmetry": "E1 (⊥ c)", "relative_intensity": 39, "raman_active": true, "kinetic_energy": "O 62%, Al 38%", "motion": "stretches Al–O"}, {"frequency_cm-1": 786, "symmetry": "B1", "relative_intensity": null, "raman_active": false, "kinetic_energy": "O 96%", "motion": "stretches Al–O"}, {"frequency_cm-1": 786, "symmetry": "A1 (∥ c)", "relative_intensity": 0, "raman_active": true, "kinetic_energy": "O 97%", "motion": "stretches Al–O"}, {"frequency_cm-1": 809, "symmetry": "A1 (∥ c)", "relative_intensity": 0, "raman_active": true, "kinetic_energy": "O 93%", "motion": "stretches Al–O"}, {"frequency_cm-1": 811, "symmetry": "B1", "relative_intensity": null, "raman_active": false, "kinetic_energy": "O 90%", "motion": "stretches Al–O"}, {"frequency_cm-1": 827, "symmetry": "B1", "relative_intensity": null, "raman_active": false, "kinetic_energy": "O 91%", "motion": "stretches Al–O"}, {"frequency_cm-1": 832, "symmetry": "A1 (∥ c)", "relative_intensity": 0, "raman_active": true, "kinetic_energy": "O 93%", "motion": "stretches Al–O"}, {"frequency_cm-1": 845, "symmetry": "A1 (∥ c)", "relative_intensity": 0, "raman_active": true, "kinetic_energy": "O 74%, Al 26%", "motion": "stretches Al–O"}, {"frequency_cm-1": 850, "symmetry": "B1", "relative_intensity": null, "raman_active": false, "kinetic_energy": "O 79%, Al 21%", "motion": "stretches Al–O"}, {"frequency_cm-1": 871, "symmetry": "B1", "relative_intensity": null, "raman_active": false, "kinetic_energy": "O 67%, Al 33%", "motion": "stretches Al–O"}, {"frequency_cm-1": 876, "symmetry": "A1 (∥ c)", "relative_intensity": 0, "raman_active": true, "kinetic_energy": "O 69%, Al 31%", "motion": "stretches Al–O"}, {"frequency_cm-1": 893, "symmetry": "B1", "relative_intensity": null, "raman_active": false, "kinetic_energy": "O 59%, Al 41%", "motion": "stretches Al–O"}]}, "ground_state": {"method": "r²SCAN", "program": "dft", "energy_above_hull_meV_per_atom": 2, "magnetic_order": "none"}, "notes_on_the_results": {"notes": ["The Born charges, as means over directions and each element's atoms, are 2.59 for Ca, 2.90 for Al and −1.97 for O. A line's dipole needn't follow from the mean Born charges, since their principal values run from −2.43 to −1.62 for O."]}, "run_times": {"this_property": ["r²SCAN DFPT Γ-point phonons, permittivity and Born charges with their ground state (64 atoms, 32 k-points, further k-points of its own for the field's response): 2.3 min on 16 vCPUs (AMD EPYC)."]}}